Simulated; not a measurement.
{"formula": "Ca2Fe3O8", "space_group": "P-1", "property": "vacancy", "of": {"defect": "Fe vacancy", "site": ["Fe", "2i", 0.4898, 0.288, 0.0242], "charge": 0}, "method": {"name": "r²SCAN+U (U = 2.5 eV on Fe) supercell, relaxed in a fixed cell", "program": "dft", "known_error": ""}, "notes": ["It is in an antiferromagnetic supercell of 104 atoms that repeats every 10.0 Å.", "With a U, the energy of elemental Fe has a shift that is fitted to measured formation enthalpies.", "In the compound the chemical potential of Fe is at most its element's, and wherever it is lower, the vacancy costs less by as much.", "Only the neutral defect was calculated, though in a crystal with a gap a charged one may cost less.", "An element's sites are numbered in the order in which the structure lists them.", "The remaining notes are on the crystal's structure and ground state.", "In our tests on oxides, the gap in r²SCAN with a U missed measured ones by 0.5 eV on average, and was about as often too wide as too narrow.", "r²SCAN+U can choose the wrong magnetic order, or give one to a crystal that really has none."], "structure": {"cell": {"a": 4.946, "b": 6.237, "c": 6.28, "alpha": 118.71, "beta": 107.32, "gamma": 93.69}, "sites": [["Ca", "2i", 0.1603, 0.7292, 0.4462], ["Fe", "1a", 0, 0, 0], ["Fe", "2i", 0.4898, 0.288, 0.0242], ["O", "2i", 0.0971, 0.1014, 0.7905], ["O", "2i", 0.1312, 0.6707, 0.7983], ["O", "2i", 0.3872, 0.1674, 0.2171], ["O", "2i", 0.4591, 0.6433, 0.211]], "relaxed_in": "r²SCAN+U (U = 2.5 eV on Fe)", "starting_structure": "a calculated one from the Materials Project"}, "values": {"formation_energy_with_its_atom_put_in_its_element_eV": 6.14, "element_as": "Fe's fitted energy", "change_of_net_moment_muB": 4.0}, "ground_state": {"method": "r²SCAN+U", "program": "dft", "energy_above_hull_meV_per_atom": 40, "magnetic_order": "antiferromagnetic"}, "notes_on_the_results": {"notes": ["Of the sites that DFT relaxed, the cheapest is Fe2.", "Relaxing moves the nearest atoms: 5 O by between 0.34 Å inwards and 0.67 Å outwards. The distances that shorten by 0.4 Å or more, to under 3.6 Å, are 1 O–O from 2.71 to 1.31 Å, 1 Fe–O from 2.71 to 2.14 Å, 1 Ca–O from 3.47 to 2.68 Å, 1 Ca–O from 3.76 to 3.19 Å, 1 Ca–O from 3.86 to 3.27 Å, 1 Fe–O from 3.63 to 3.01 Å and 5 more, which may include new bonds.", "The crystal's gap in r²SCAN+U is 1.00 eV, and the vacancy leaves no level deep in it, and no free electrons or holes.", "If Fe's charge in the crystal is +4, as was assumed, its vacancy leaves four holes. A U can hold them on single atoms, so relaxations were started with them on chosen atoms, and with none chosen. In the lowest, they go partly to 1 Fe at 2.8 Å from the empty site. The moment within that atom's sphere is 2.5 μB, against 3.3 in the crystal. Of the three starts, two ended in that state. The start with none chosen ended with them partly on 1 Fe at 2.8 Å, 0.08 eV higher, and with a net moment of 2.0 μB in the cell against the lowest's 4.0. No start put a lone hole on a single anion. Other placements may be lower.", "A learned potential (PET-OMat) gave DFT its first guess. It also pushed the atoms around this vacancy to look for other minima, and the lowest that it reached in that way led DFT to the form that counts. Such a search can miss a still lower one. Four further starting structures for DFT, on one of the sites, had a new bond between two of the vacancy's anions, or one anion moved into the empty site. Those gave no clearly lower form. Also relaxed: Fe2 from a starting structure with an anion in the empty site, 0.27 eV higher (its largest move is O's 1.47 Å and its shortest new contact is O–O at 1.31 Å); Fe2 from a starting structure with an anion in the empty site, 0.76 eV higher (its largest move is O's 1.84 Å and its shortest new contact is O–O at 1.35 Å); Fe2 from a starting structure with bonded anions, 1.04 eV higher (its largest move is O's 0.82 Å and its shortest new contact is O–O at 1.39 Å); Fe2 from a starting structure with bonded anions, 1.52 eV higher. A further site was relaxed only with that potential, which can't rule out Fe1."]}, "run_times": {"this_property": ["The learned potential PET-OMat, relaxations of a supercell with a vacancy (103 atoms, 2 defect positions): 2.8 min on 16 vCPUs (AMD EPYC).", "r²SCAN+U relaxation in a fixed cell, 17 runs (8 k-points, spin-polarised): from 2.7 min (104 atoms, 6 steps) to 11 min (103 atoms, 16 steps) on 16 vCPUs (AMD EPYC), summing to 93 min.", "r²SCAN+U single point, 3 runs (spin-polarised): from 11 s (26 atoms, 32 k-points) to 3.2 min (103 atoms, 18 k-points) on 16 vCPUs (AMD EPYC), summing to 3.7 min.", "Together these used 27 vCPU-hours.", "Its runs, timed or not, include those on the perfect crystal, but not any shared ones behind its element's energy."]}}